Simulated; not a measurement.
{"formula": "MnInGaBr4", "space_group": "P2_1/m", "property": "altermagnetism and spin splitting", "method": {"name": "r²SCAN+U+rVV10 (U = 1.7 eV on Mn)", "program": "dft", "known_error": "Its classing of a given order agreed with a second analysis for all 137 antiferromagnets in our tests, so it is as sure as the calculated order and structure."}, "notes": ["These values belong to the calculated collinear order, which may well not be the real one, and another order would have others.", "The remaining notes are on the crystal's structure and ground state.", "In our tests on five chlorides and bromides, the gap in r²SCAN with a U was up to 1.5 eV too narrow.", "r²SCAN+U+rVV10 can choose the wrong magnetic order, or give one to a crystal that really has none."], "caution": "The crystal's structure or ground state is in some doubt; see the notes after the results.", "structure": {"cell": {"a": 7.298, "b": 7.328, "c": 8.656, "beta": 107}, "sites": [["Mn", "2e", 0.2481, 0.25, 0.3186], ["In", "2e", 0.7615, 0.25, 0.9609], ["Ga", "2e", 0.7778, 0.25, 0.4632], ["Br", "2e", 0.3999, 0.25, 0.0969], ["Br", "2e", 0.4461, 0.25, 0.6076], ["Br", "4f", 0.0109, 0.5099, 0.2684]], "relaxed_in": "r²SCAN+U+rVV10 (U = 1.7 eV on Mn)", "starting_structure": "a calculated one from the Alexandria database"}, "values": {"is_altermagnet": false, "largest_spin_moment_within_a_sphere_μB": 4.39}, "ground_state": {"method": "r²SCAN+U+rVV10", "program": "dft", "energy_above_hull_meV_per_atom": 115, "magnetic_order": "antiferromagnetic"}, "notes_on_the_results": {"notes": ["In the calculated order, spins are opposed in all of the Mn–Mn pairs at 5.48 Å and in all at 6.56 Å. The real crystal's pattern can be another.", "It isn't an altermagnet, since an inversion takes one spin's atoms to the other's, which makes the two spins' bands the same at every k-point. None of the orders that were searched is one.", "The remaining notes are on the crystal's structure and ground state.", "The crystal's relaxation moved far from the starting structure."]}}